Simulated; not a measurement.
{"formula": "SiC", "space_group": "R3m", "property": "point defect", "of": {"defect": "Ti on Si's site", "site": ["Si", "3a", 0, 0, 0.2668]}, "method": {"name": "HSE06 supercell at one k-point, with the atoms held where r²SCAN left them after a search in PBEsol, and corrected for its size", "program": "VASP 6.6.1, with our DFT code for the band gap and the permittivities, and pydefect 0.10.1 for the correction", "known_error": "This sort of defect wasn't checked systematically, but donors' levels deeper than 0.1 eV were 0.3 eV from measured ones on average, and anion vacancies' 0.5 eV."}, "notes": ["Where Ti has a partly filled d or f shell, its levels are less sure, since its structures and spins are r²SCAN's, and a hybrid too can misplace such a shell.", "An electron that might trap itself beside it wasn't sought. Only the nearest neighbours are listed, so longer bonds may be left out.", "The remaining notes are on the crystal's structure and ground state.", "The gap in r²SCAN is typically 20 to 30% too narrow, by our tests."], "caution": "Some of these results are doubtful; see the notes after them.", "structure": {"cell": {"a": 3.078, "c": 37.775}, "sites": [["Si", "3a", 0, 0, 0], ["Si", "3a", 0, 0, 0.1334], ["Si", "3a", 0, 0, 0.2668], ["Si", "3a", 0, 0, 0.5334], ["Si", "3a", 0, 0, 0.7334], ["C", "3a", 0, 0, 0.05], ["C", "3a", 0, 0, 0.1833], ["C", "3a", 0, 0, 0.3167], ["C", "3a", 0, 0, 0.5835], ["C", "3a", 0, 0, 0.7835]], "relaxed_in": "r²SCAN", "starting_structure": "a calculated one from the Materials Project"}, "values": {"host_band_gap_eV": 2.85, "stable_charges": [0], "transition_levels": []}, "ground_state": {"method": "r²SCAN", "program": "our DFT code", "energy_above_hull_meV_per_atom": 0, "magnetic_order": "none"}, "notes_on_the_results": {"notes": ["Charges from +2 to −2 were calculated, in a supercell of 120 atoms whose images lie 10.7 Å apart. There, at one mean-value k-point, away from Γ, VASP relaxed 16 defect structures with PBEsol, and then, with r²SCAN, the best at each charge that the defect held. A relaxation stops, often at its first step in the second functional, once it is predicted to gain under 4 meV more in the first or 8 meV in the second, and that gain is counted. One that runs out of steps may have up to 50 meV left. The size correction (after Kumagai and Oba) uses a static permittivity of 9.8 to 10.3 by axis. Of three sites it is on the one that is lowest at a charge of 0, by 0.06 and 0.07 eV in PBEsol. Its other charges were started only there, and on another site its levels may differ. Of the five sites that Si has, only three were calculated.", "VASP then ran HSE06 on two of the defect's structures and on the perfect cell, with the atoms held. Those are the states that were stable in r²SCAN or might become so, and the hybrid hasn't tested any other charge. The valence-band top is the perfect cell's highest level, moved by r²SCAN's step from its k-point to the true top, and the gap of 2.9 eV is HSE06's by our DFT code.", "The defect is neutral at every Fermi level, with no level found in the gap. No positive state was found to be stable in the gap. No negative state was found to be stable in the gap (though the crossing (0/−1) lies only 0.25 eV inside the conduction band).", "Counting from the valence-band top, the study from r²SCAN's energies, in the same gap, has no level in the gap.", "At a charge of 0, it has 4 C at 2.01 Å, where Si had 4 C at 1.89 Å.", "HSE06 often makes so wide a gap too narrow, by a few tenths of an eV or, in the widest, by over 2 eV, so levels may lie further from one edge or both than is given, and one just inside the true gap may be missed.", "The remaining notes are on the crystal's structure and ground state.", "Another structure of this formula is level with the crystal within the error of its estimate. The estimate rests on a stored DFT result in VASP's r²SCAN, shifted by a fit to the scale of our DFT code's r²SCAN. Only the shift depends on a structure that a learned potential relaxed."]}, "run_times": {"this_property": ["Our DFT code, r²SCAN single point (10 atoms, 121 k-points): 5 s on 4 vCPUs (AMD EPYC).", "Our DFT code, HSE06 single point with band energies (10 atoms, 121 k-points, bands at 2 k-points): 2.6 min on 16 vCPUs (AMD EPYC).", "Our DFT code, r²SCAN single point with band energies (10 atoms, 200 k-points, bands at 4 k-points): 7 s on 4 vCPUs (AMD EPYC).", "Our DFT code, r²SCAN DFPT Γ-point phonons, permittivity and Born charges with their ground state (10 atoms, 121 k-points, 256-point k-mesh for the density and further k-points of its own for the field's response): 18 s on 16 vCPUs (AMD EPYC).", "pydefect, finite-size charge corrections, 18 runs: 2 to 3 s each on 4 vCPUs, summing to 39 s.", "Its runs, timed or not, include those on the perfect crystal, and the semilocal search for the defect's structures."]}}